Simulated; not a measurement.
{"property": "binding of a point defect to a dislocation", "host": "BN", "host_structure": "zinc-blende", "dislocation": "perfect screw dislocation", "burgers_vector": "1/2⟨110⟩, 2.55 Å long", "line": "⟨110⟩", "form": "another bonding, which relaxed from the start 'shuffle set, in the middle of a six-membered ring' (rings as seen along the line)", "defect": "Ga in place of B", "series": ["Substitutes for B, and its vacancy, at the perfect screw dislocation (glide set) in c-BN, by defect", "Ga in place of B at the dislocations of c-BN, by dislocation"], "definition": "The defect's energy in the perfect crystal less that at its best place found at the core, each over the same cell without it, so that a positive value means attraction. The defect is defined by the atoms added and removed, and may take any shape. The main value has the Fermi level at the middle of each method's own gap, and on each side the charge that HSE06 makes stable there, among those found. The cores' own bands keep their filling.", "cell": "A periodic cell of 576 atoms, 10.2 Å long along the line, has two straight dislocations of opposite sign. Each lies 13 Å from the nearest other, and the cell was strained to cancel its mean stress, except along the line. They were begun undissociated, and the cell is too small for widely split partials. One dislocation takes the defect.", "method": "Plane-wave PAW DFT in our DFT code, at 0 K, with no vibrations or spin–orbit coupling. Every run has a cutoff of 330 eV (the middle of its fade, and below the program's default for many elements) and Gaussian smearing of 0.01 eV. r²SCAN relaxed the structures, at its own lattice. The values in HSE06 and a dielectric-dependent r²SCAN hybrid (22.4% exact exchange, which is 1/ε∞ in r²SCAN) are single points on those. Each supercell's energy follows our DFT code's search for lower electronic states, magnetic ones included. The reference is a perfect supercell of 576 atoms with the same length along the line. Forces are under 0.02 eV/Å, at the k-point (¼, ¼, ¼). Charged cells have Kumagai and Oba's correction, with r²SCAN's static permittivity (a mean of 6.9), and the two cells are aligned by the potential at the atoms farthest from the cores. A charge counts only where our own test finds its carriers bound to the defect, and not spread through the cell or along a core. A carrier that only a hybrid's own relaxation would trap is missed.", "search": "At the core the learned potential PET-MAD made 53 relaxations, from unlike sites and from random leaps. At each charge of the main search another learned potential relaxed 28 starts. DFT relaxed 13 structures: the lowest of those and some sites picked for their strain or bonding, and at other charges its own lowest and some with a bond opened. The perfect crystal was searched likewise, with 3 in DFT.", "known_errors": "This kind of calculation missed its small check against measurements. In Si, r²SCAN binds neutral O 44% and neutral B 90% more strongly than measured, and neutral Au 53% more weakly, though measurements average over sites. A weaker check of sites, mostly against images of nitride alloys, passed with 9 of 10: in eight cases in GaN, AlN and diamond (four from one experiment) r²SCAN puts the solute on the observed side of the core, as its size alone would, and in GaN it picks the dislocation that gathers more Al, but not the one that gathers more Mg. Binding energies in other hosts, and the charge levels, are unchecked. In 15 repeats, a cell with 1.8 times the atoms changed r²SCAN's binding by 0.025 eV (3%) on average, and by up to 0.08 eV (20%) for a charged dopant in GaAs. In 5, a longer line changed it by 0.016 eV (1%) on average. In 29 random cases, two searches from different seeds, one twice as wide and neither with exchanges of atoms, gave main values within 0.05 eV in 25. For a vacancy and an interstitial in SiC they differed by 0.6 and 0.7 eV (19 and 66%). In 6 cases the energy at some charge differed by over 0.1 eV, so the other charges and the levels are less sure. On 67 bindings in 14 semiconductors, r²SCAN in VASP differed by 0.024 eV (2%) on average, and at most by 0.18 eV (43%), for Cu in InP. That leaves out five in which VASP ended in another spin state, and those in which it gave no value. In 58 tests of r²SCAN, PBEsol and RPBE on small cells, these settings gave forces within 0.5% of those at 600 eV with the default cores.", "charge": {"at_the_core": 0, "in_the_perfect_crystal": 0}, "binding_energy_eV": {"r²SCAN": 1.06, "HSE06": 1.08, "dielectric-dependent r²SCAN hybrid": 1.07}, "agreement": "All find attraction. They span 0.02 eV, or 2% of their mean size.", "by_charge": {"+2": {"r²SCAN at the core": "leaves holes in a band", "r²SCAN in the perfect crystal": "leaves holes in a band"}, "0": {"r²SCAN at the core": "4 N at 1.77–1.85 Å, 0.0 μB", "r²SCAN in the perfect crystal": "4 N at 1.79 Å, 0.0 μB", "binding_eV": {"r²SCAN": 1.06, "HSE06": 1.08}}, "−1": {"r²SCAN at the core": "4 N at 1.77–1.85 Å, 1.0 μB", "r²SCAN in the perfect crystal": "not calculated"}, "−2": {"r²SCAN at the core": "4 N at 1.77–1.87 Å, 0.0 μB", "r²SCAN in the perfect crystal": "leaves electrons in a band"}}, "charge_levels": {"about": "Transitions between the charges that count, in eV above the perfect crystal's valence edge, so with no shallow, hydrogen-like ones. HSE06 has only the charges that r²SCAN makes stable in or near its gap, at the core or in the crystal. The core's are given only within the window in which the clean core stays neutral, as judged by the clean array's bands and by opening or forming a bond to trap two carriers, with like trials of one.", "r²SCAN": {"crystal's_gap": 5.0, "in_the_perfect_crystal": "none found", "window": [1.66, 3.68], "at_the_core": "none found", "binding_eV_with_the_Fermi_level_at_the_window's_ends": [1.06, 1.06]}, "HSE06": {"crystal's_gap": 5.79, "in_the_perfect_crystal": "none found", "window": [1.71, 4.51], "at_the_core": {"0/−1": 4.34, "−1/−2": 4.43}, "binding_eV_with_the_Fermi_level_at_the_window's_ends": [1.08, 1.34]}}, "by_place": {"about": "r²SCAN's binding at each unlike place that it relaxed, with the charge 0 there and in the perfect crystal.", "columns": ["x from the core's middle (Å)", "y", "the clean site's volume (% over the crystal's)", "nearest atoms", "binding (eV)"], "rows": [[1.0, 2.3, 4.6, "4 N at 1.77–1.85 Å", 1.06], [1.9, 0.2, 1.1, "4 N at 1.76–1.84 Å", 0.78], [-2.6, 0.3, -1.1, "4 N at 1.78–1.84 Å", 0.47], [6.4, -6.0, 0.3, "4 N at 1.79 Å", 0.1, "between the dislocations"], [-0.5, 0.3, 11.2, "3 N at 1.65–1.78 Å", -0.96]]}, "structures_in_r²SCAN": {"about": "Of the main states. Atoms are given in Å from the guest, with z along the line, and at the core y normal to {111}. The crystal's nearest neighbours are 1.56 Å apart. A Löwdin charge depends on its basis, and suits only a comparison of the two places.", "clean_core": {"period_ang": 2.55, "in_5.11_ang_of_line": {"rings_of_3_4_5_or_7_atoms": {}, "atoms_without_their_four_usual_neighbours": {"B bonded to 3 N": 2, "N bonded to 3 B": 2}}, "shortest_and_longest_bonds_ang": {"B–N": [1.35, 1.72]}, "least_and_greatest_bond_angle_deg": [99, 122]}, "at_the_core": {"ang_from_the_core's_middle": 2.5, "clean_site's_Voronoi_volume_percent_over_the_crystal's": 4.6, "clean_site's_neighbours": {"N": 4}, "electron's_potential_energy_at_the_clean_site_over_the_far_atoms'_eV": -0.28, "nearest_atoms": "4 N at 1.77–1.85 Å", "ang_off_its_site": 0.19, "host_atoms_that_moved_over_0.3_bonds": 0, "Lowdin_charge_e": 1.01, "moment_added_to_the_cell_muB": 0.0, "atoms": ["Ga 0.00 0.00 0.00", "N 0.88 -0.56 1.43", "N 0.01 1.81 0.23", "N 0.94 -0.59 -1.47", "N -1.70 -0.46 0.55", "B -2.33 0.13 -0.70", "B 0.09 0.03 -2.48", "B 0.89 -2.10 1.00", "B -0.75 2.23 -0.97", "N -1.48 -0.42 -2.07", "B 2.29 0.03 1.27", "B -1.64 -1.92 0.77", "B 1.51 2.18 0.11", "B 2.34 0.02 -1.37", "B 0.04 0.04 2.73", "N -0.49 -2.65 0.72", "B -0.74 2.20 1.58"]}, "in_the_perfect_crystal": {"nearest_atoms": "4 N at 1.79 Å", "ang_off_its_site": 0.0, "host_atoms_that_moved_over_0.3_bonds": 0, "Lowdin_charge_e": 1.0, "moment_added_to_the_cell_muB": 0.0, "relaxation_volume_from_the_cell's_pressure_ang3": 9.7, "atoms": ["Ga 0.00 0.00 0.00", "N 0.85 -0.60 -1.45", "N 0.85 -0.60 1.45", "N 0.00 1.79 0.00", "N -1.68 -0.60 0.00", "B 0.02 -0.02 -2.60", "B 0.02 -0.02 2.60", "B -0.74 2.14 -1.29", "B -2.27 -0.01 -1.29", "B -0.74 2.14 1.29", "B -2.27 -0.01 1.29", "B 1.49 2.14 0.00", "B -1.52 -2.12 0.00", "B 2.25 -0.02 -1.32", "B 0.77 -2.12 -1.32", "B 2.25 -0.02 1.32", "B 0.77 -2.12 1.32"]}}, "run_times": ["r²SCAN relaxation of the host alone in the dipole's cell, with a search for lower electronic states, in our DFT code (576 atoms): 15 s on one H100.", "a search of a defect's sites and shapes, with the learned potential PET-MAD, 2 runs (576 atoms): 541 to 692 s each on 16 vCPUs (AMD EPYC).", "r²SCAN relaxation of the defect in the dipole's cell, with a search for lower electronic states, in our DFT code, 13 runs (576 atoms): 15 to 78 s each on one H100.", "relaxations with a learned potential, and not DFT, 7 runs (576 atoms): 8 to 14 s each on one shared H100.", "r²SCAN relaxation of the host after the guest has left, in the dipole's cell, with a search for lower electronic states, in our DFT code (576 atoms): 18 s on one H100.", "HSE06 single point of the defect in the dipole's cell, with a search for lower electronic states, in our DFT code, 3 runs (576 atoms): 23 to 28 s each on one H100.", "HSE06 single point of the host alone in the dipole's cell, with a search for lower electronic states, in our DFT code (576 atoms): 22 s on one H100.", "r²SCAN relaxation of carriers that the clean core traps, in the dipole's cell, with a search for lower electronic states, in our DFT code, 8 runs (576 atoms): 23 to 86 s each on one H100.", "HSE06 single point of carriers that the clean core traps, in the dipole's cell, with a search for lower electronic states, in our DFT code (576 atoms): 24 s on one H100.", "dielectric-dependent r²SCAN hybrid single point of the defect in the dipole's cell, with a search for lower electronic states, in our DFT code (576 atoms): 38 s on one H100.", "dielectric-dependent r²SCAN hybrid single point of the host alone in the dipole's cell, with a search for lower electronic states, in our DFT code (576 atoms): 36 s on one H100.", "r²SCAN relaxation of the host alone in the perfect supercell, with a search for lower electronic states, in our DFT code (576 atoms): 13 s on one H100.", "r²SCAN relaxation of the defect in the perfect supercell, with a search for lower electronic states, in our DFT code, 3 runs (576 atoms): 16 to 29 s each on one H100.", "HSE06 single point of the defect in the perfect supercell, with a search for lower electronic states, in our DFT code (576 atoms): 29 s on one H100.", "HSE06 single point of the host alone in the perfect supercell, with a search for lower electronic states, in our DFT code (576 atoms): 31 s on one H100.", "dielectric-dependent r²SCAN hybrid single point of the defect in the perfect supercell, with a search for lower electronic states, in our DFT code (576 atoms): 29 s on one H100.", "dielectric-dependent r²SCAN hybrid single point of the host alone in the perfect supercell, with a search for lower electronic states, in our DFT code (576 atoms): 41 s on one H100."]}